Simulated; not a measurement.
{"formula": "Si3N4", "space_group": "P31c", "property": "a dopant's or impurity's charge states, levels and formation energy", "of": {"defect": "Hf on Si's site", "site": ["Si", "6c", 0.082, 0.5124, 0]}, "series": ["Guests on Si's site in Si3N4 (P31c)", "Hf on Si's site in different crystals"], "results": {"r²SCAN": {"method": {"name": "r²SCAN supercell at one k-point, searched from several starting structures in PBEsol, corrected for its size, and set against HSE06's band edges, with the energies of the states that are stable or nearly so from a larger supercell of 168 atoms", "program": "VASP 6.6.1 for the supercells and the alignment of the band edges, and our DFT code for the host's permittivities, gap in HSE06 and competing phases, with our own scripts for the search, the relaxations and the size correction", "known_error": "As it's run here, against 33 measured levels of 4d and 5d metals on a site (21 in Si or Ge), this method was 0.18 eV off on average, or 14% of the gap (35% at worst), and mostly too high, where guessing mid-gap is 26% off. Any that it didn't find in the gap (5) count as at its edge. That passed our mark. The tests of the method as it's run here weren't blind: the calculation, and our rules for which values count, were refined after results on those cases had been seen, though nothing was fitted to them. Formation energies were checked only for 8 interstitial 3d metals in Si, and were 0.43 eV (16%) from measured ones on average, and mostly too low.", "formation_energies": "They are VASP's, all raised by 0.14 eV, which is our DFT code's difference from it on single points at a charge of 0, each with its own elements. That is because VASP's PAW files here are lighter. At a charge of −4 the shifted energy still lies about 0.14 eV above our DFT code's."}, "values": {"host_band_gap_in_HSE06_eV": 6.13, "stable_charges": [0, -1, -2, -3, -4], "further_charges_may_be_stable": true, "transition_levels": [{"charges": "0/-1", "above_valence_band_eV": 5.31, "below_conduction_band_eV": 0.83}, {"charges": "-1/-2", "above_valence_band_eV": 5.65, "below_conduction_band_eV": 0.48}, {"charges": "-2/-3", "above_valence_band_eV": 5.68, "below_conduction_band_eV": 0.45}, {"charges": "-3/-4", "above_valence_band_eV": 5.83, "below_conduction_band_eV": 0.3}], "formation_energy_with_fermi_level_at_valence_band_top_eV": {"0": 1.64, "-1": 6.95, "-2": 12.6, "-3": 18.28, "-4": 24.11}, "formation_energy_with_fermi_level_in_mid_gap_eV": 1.64, "growth_for_these_energies": {"favours_the_defect": "most", "chemical_potentials_from_elements_at_0_K_eV": {"Hf": -2.99, "Si": -1.6}, "in_equilibrium_with": ["solid Hf₃N₄ from the Materials Project"]}, "unpaired_electrons": {"0": 0, "-1": 1, "-2": 0, "-3": 1, "-4": 0}}, "bader_charges": {"method": "Bader's partition of r²SCAN's density in our DFT code, on VASP's structures and spins, in units of e. They are usually much smaller than formal charges.", "by_the_cell's_charge": {"0": {"guest": 2.42, "atom_that_it_replaces": 3.21, "nearest_neighbours": [{"element": "N", "count": 4, "mean_charge": -2.22, "in_the_perfect_crystal": -2.41}]}, "−1": {"guest": 2.14, "atom_that_it_replaces": 3.21, "nearest_neighbours": [{"element": "N", "count": 4, "mean_charge": -2.29, "in_the_perfect_crystal": -2.41}]}, "−2": {"guest": 2.18, "atom_that_it_replaces": 3.21, "nearest_neighbours": [{"element": "N", "count": 4, "mean_charge": -2.26, "in_the_perfect_crystal": -2.41}]}, "−3": {"guest": 1.91, "atom_that_it_replaces": 3.21, "nearest_neighbours": [{"element": "N", "count": 4, "mean_charge": -2.31, "in_the_perfect_crystal": -2.41}]}, "−4": {"guest": 2.1, "atom_that_it_replaces": 3.21, "nearest_neighbours": [{"element": "N", "count": 4, "mean_charge": -2.26, "in_the_perfect_crystal": -2.41}]}}}, "second_code": {"method": "Our DFT code repeated the stable states in r²SCAN as single points on VASP's structures and spins, with its own PAW files and its own energies of the elements. It then searched each for a lower electronic state, with the spin free and the atoms held. The structures, the band edges, any change in a larger supercell and any hydrogen-like estimate are taken from the first calculation, so those aren't checked. For a localised carrier only the closed shell at its structure was repeated, since its energy is taken from that.", "levels_above_valence_band": {"(0/−1)": {"VASP_eV": 5.31, "dft_eV": 5.28, "difference_as_percent_of_the_gap": -0.5}, "(−1/−2)": {"VASP_eV": 5.65, "dft_eV": 5.62, "difference_as_percent_of_the_gap": -0.5}, "(−2/−3)": {"VASP_eV": 5.68, "dft_eV": 5.64, "difference_as_percent_of_the_gap": -0.7}, "(−3/−4)": {"VASP_eV": 5.83, "dft_eV": 5.79, "difference_as_percent_of_the_gap": -0.5}}, "formation_energy_from_the_elements_in_mid_gap": {"VASP_eV": 0.11, "dft_eV": 0.25, "difference_as_percent": 132.7}, "search_by_charge": {"0": "It found no state more than 0.05 eV lower.", "−1": "It found no state more than 0.05 eV lower.", "−2": "It found no state more than 0.05 eV lower.", "−3": "It found no state more than 0.05 eV lower.", "−4": "It found no state more than 0.05 eV lower."}}, "g0w0": {"method": "Our DFT code ran G₀W₀ from r²SCAN, without spin–orbit coupling, on the host's own cell, with a k-mesh of 3×2×2, and on the defect's closed shells, with the supercell's 84 sites and one k-point. A closed shell's quasiparticle gives the level with the atoms held, and our own code corrects that for the cell's size, taking its charge as a point. VASP's energy of the relaxation that follows is added where an electron leaves, and subtracted where one arrives. A level that takes several electrons at once is the mean of its steps. These levels weren't converged in the cell's size or checked against measurements, and a d or f level can depend strongly on the functional from which G₀W₀ starts.", "host's_gap_eV": 6.94, "levels": {"(0/−1)": {"r²SCAN's_level_as_percent_of_HSE06's_gap": 87, "G₀W₀'s_level_above_its_valence_band_eV": 5.66, "as_percent_of_its_gap": 82, "steps": [{"from_charge": 0, "to_charge": -1, "G₀W₀'s_level_with_the_atoms_held_eV": 6.42, "r²SCAN's_relaxation_energy_eV": 0.74, "change_in_a_larger_supercell_eV": -0.02}]}, "(−1/−2)": {"r²SCAN's_level_as_percent_of_HSE06's_gap": 92, "G₀W₀'s_level_above_its_valence_band_eV": 5.89, "as_percent_of_its_gap": 85, "steps": [{"from_charge": -2, "to_charge": -1, "G₀W₀'s_level_with_the_atoms_held_eV": 4.07, "r²SCAN's_relaxation_energy_eV": 1.8, "change_in_a_larger_supercell_eV": 0.02}]}, "(−2/−3)": {"r²SCAN's_level_as_percent_of_HSE06's_gap": 93, "G₀W₀'s_level_above_its_valence_band_eV": 6.13, "as_percent_of_its_gap": 88, "steps": [{"from_charge": -2, "to_charge": -3, "G₀W₀'s_level_with_the_atoms_held_eV": 7.58, "r²SCAN's_relaxation_energy_eV": 1.52, "change_in_a_larger_supercell_eV": 0.07}]}, "(−3/−4)": {"r²SCAN's_level_as_percent_of_HSE06's_gap": 95, "G₀W₀'s_level_above_its_valence_band_eV": 6.16, "as_percent_of_its_gap": 89, "steps": [{"from_charge": -4, "to_charge": -3, "G₀W₀'s_level_with_the_atoms_held_eV": 4.63, "r²SCAN's_relaxation_energy_eV": 1.5, "change_in_a_larger_supercell_eV": 0.03}]}}}}, "HSE06": {"method": {"name": "HSE06 supercell at one k-point, with the atoms relaxed from where r²SCAN left them after a search in PBEsol, and corrected for its size, with r²SCAN's changes of energy in a larger supercell of 168 atoms", "program": "Our DFT code, after the semilocal runs in VASP 6.6.1, with our own scripts for the search, the relaxations and the size correction", "known_error": "As it's run here, against 33 measured levels of 4d and 5d metals on a site (21 in Si or Ge), this method was 0.12 eV off on average, or 10% of the gap (32% at worst), and mostly too high, where guessing mid-gap is 26% off. Any that it didn't find in the gap (6) count as at its edge. That passed our mark. The tests of the method as it's run here weren't blind: the calculation, and our rules for which values count, were refined after results on those cases had been seen, though nothing was fitted to them."}, "values": {"host_band_gap_eV": 6.13, "stable_charges": [0, -1, -2, -3, -4], "further_charges_may_be_stable": true, "transition_levels": [{"charges": "0/-1", "above_valence_band_eV": 5.23, "below_conduction_band_eV": 0.9}, {"charges": "-1/-2", "above_valence_band_eV": 5.49, "below_conduction_band_eV": 0.64}, {"charges": "-2/-3", "above_valence_band_eV": 5.56, "below_conduction_band_eV": 0.57}, {"charges": "-3/-4", "above_valence_band_eV": 5.64, "below_conduction_band_eV": 0.49}], "capture_of_a_carrier": {"charge_before": -1, "captures": "hole", "zero_phonon_line_eV": 5.23, "relaxation_energy_eV": 1.04, "mean_phonon_energy_meV": 83, "huang_rhys_factor": 12.5, "classical_barrier_to_nonradiative_capture_eV": 4.24, "emission_peak_if_radiative_eV": 4.19, "emission_width_at_300_K_eV": 0.72}}}, "DD-RSH-CAM": {"method": {"name": "DD-RSH-CAM supercell at one k-point, with the atoms relaxed from where r²SCAN left them after a search in PBEsol, and corrected for its size, with r²SCAN's changes of energy in a larger supercell of 168 atoms", "program": "Our DFT code, after the semilocal runs in VASP 6.6.1, with our own scripts for the search, the relaxations and the size correction", "known_error": "As it's run here, against 31 measured levels of 4d and 5d metals on a site (21 in Si or Ge), this method was 0.17 eV off on average, or 13% of the gap (32% at worst), and mostly too high, where guessing mid-gap is 25% off. Any that it didn't find in the gap (6) count as at its edge. That passed our mark. It gave no value for 2 more. The tests of the method as it's run here weren't blind: the calculation, and our rules for which values count, were refined after results on those cases had been seen, though nothing was fitted to them."}, "values": {"host_band_gap_eV": 7.26, "stable_charges": null, "transition_levels": [{"charges": "+2/0", "above_valence_band_eV": null, "below_conduction_band_eV": null}, {"charges": "0/-1", "above_valence_band_eV": 5.94, "below_conduction_band_eV": 1.32}, {"charges": "-1/-2", "above_valence_band_eV": 6.23, "below_conduction_band_eV": 1.03}, {"charges": "-2/-3", "above_valence_band_eV": 6.33, "below_conduction_band_eV": 0.94}, {"charges": "-3/-4", "above_valence_band_eV": 6.46, "below_conduction_band_eV": 0.8}], "capture_of_a_carrier": {"charge_before": -1, "captures": "hole", "zero_phonon_line_eV": 5.94, "relaxation_energy_eV": 1.05, "mean_phonon_energy_meV": 85, "huang_rhys_factor": 12.3, "classical_barrier_to_nonradiative_capture_eV": 5.67, "emission_peak_if_radiative_eV": 4.89, "emission_width_at_300_K_eV": 0.73}}}}, "formation_energy_from_the_elements_in_mid_gap": {"about": "The guest comes from its element at 0 K, and any atom that it replaces returns to its own, so no compound limits their chemical potentials. The Fermi level is in the middle of HSE06's gap, and each method has its own lowest charge there. The elements have r²SCAN's structures and magnetic orders in each method, but for weak moments and moves worth under 0.05 eV, and any change that r²SCAN found in a larger supercell is added in each. Unless it's noted otherwise, the r²SCAN and rev-vdW-DF2 values are VASP's, shifted by our DFT code's difference from it on single points in r²SCAN. The HSE06 value comes from the same code and supercells as its levels, with no dispersion forces. The rev-vdW-DF2 value comes from single points in VASP on r²SCAN's structures and spins, at each charge within 0.5 eV of the lowest in r²SCAN. HSE06's and rev-vdW-DF2's formation energies haven't been checked against measurements. HSE06's value rests on elemental Hf, and a hybrid is poorly suited to a metal with partly filled d bands.", "r²SCAN": {"program": "VASP, shifted towards our DFT code", "charge": 0, "energy_eV": 0.25}, "HSE06": {"program": "our DFT code", "charge": 0, "energy_eV": 0.37, "by_charge_with_fermi_level_at_valence_band_top_eV": {"0": 0.37, "−1": 5.6, "−2": 11.08, "−3": 16.65, "−4": 22.29}}, "rev-vdW-DF2": {"program": "VASP, shifted towards our DFT code", "charge": 0, "energy_eV": 0.55}, "agreement": {"on_the_sign": "they agree", "spread_eV": 0.3, "spread_as_percent_of_the_mean_size": 77}}, "explaining_quantities": {"about": "These are for the first supercell, and the charges that came out stable, except those whose energy is only an estimate. Each functional relaxes from the last one's structure, and stops once it's predicted to gain under 8 meV more (16 in r²SCAN, after its first step), so distances may be a few hundredths of an Å off its own minimum, or still the last one's. One k-point can split bonds that should be equal, by as much as 6% for a soft centre in a narrow gap, and so a splitting of that size doesn't show a real distortion. A guest's move off its site may be false too. Orbitals are Kohn–Sham ones at the supercell's one k-point, which misses the band edges, and count from that functional's own valence-band top with no correction for the cell's charge, so they aren't transition levels. The nearest atoms needn't all be bonded.", "host_band_edges_on_r²SCAN's_structure_with_the_mean_potentials_aligned": {"r²SCAN": {"valence_band_top_eV": 0.0, "conduction_band_bottom_eV": 5.33}, "HSE06": {"valence_band_top_eV": -0.71, "conduction_band_bottom_eV": 5.42}}, "host_static_permittivity_in_r²SCAN_principal_values": [7.6, 7.8, 7.8], "r²SCAN": {"moments_and_shares": "within VASP's atomic spheres", "nearest_atoms_of_the_replaced_atom_Å": {"N": [1.73, 1.74, 1.74, 1.75]}, "by_charge": {"+1": {"is_settled": false, "nearest_atoms_Å": {"N": [1.97, 1.98, 2.01, 2.01]}, "guest_off_its_site_Å": 0.14, "largest_move_of_a_host_atom_Å": 0.35, "percent_of_the_trapped_carrier_on_the_guest": 0}, "0": {"nearest_atoms_Å": {"N": [1.98, 1.99, 2.01, 2.01]}, "guest_off_its_site_Å": 0.14, "largest_move_of_a_host_atom_Å": 0.35, "the_cell's_moment_μB": 0, "highest_filled_orbital": {"eV": -0.1, "percent_on_the_guest": 0}, "lowest_empty_orbital": {"eV": 4.71, "percent_on_the_guest": 71}}, "-1": {"nearest_atoms_Å": {"N": [1.98, 2.04, 2.04, 2.11]}, "guest_off_its_site_Å": 0.29, "largest_move_of_a_host_atom_Å": 0.43, "the_cell's_moment_μB": 1, "moment_on_the_guest_μB": 0.35, "highest_filled_orbital": {"eV": 3.63, "percent_on_the_guest": 58}, "lowest_empty_orbital": {"eV": 5.0, "percent_on_the_guest": 60}}, "-2": {"nearest_atoms_Å": {"N": [2.03, 2.04, 2.05, 2.08]}, "guest_off_its_site_Å": 0.25, "largest_move_of_a_host_atom_Å": 0.67, "the_cell's_moment_μB": 0, "highest_filled_orbital": {"eV": 2.98, "percent_on_the_guest": 34}, "lowest_empty_orbital": {"eV": 5.08, "percent_on_the_guest": 57}}, "-3": {"nearest_atoms_Å": {"N": [2.06, 2.09, 2.12, 2.22], "Si": [2.55]}, "guest_off_its_site_Å": 0.35, "largest_move_of_a_host_atom_Å": 1.1, "the_cell's_moment_μB": 1, "moment_on_the_guest_μB": 0.36, "highest_filled_orbital": {"eV": 3.35, "percent_on_the_guest": 57}, "lowest_empty_orbital": {"eV": 4.7, "percent_on_the_guest": 58}}, "-4": {"nearest_atoms_Å": {"N": [2.08, 2.12, 2.17, 2.18], "Si": [2.57]}, "guest_off_its_site_Å": 0.55, "largest_move_of_a_host_atom_Å": 1.7, "the_cell's_moment_μB": 0, "highest_filled_orbital": {"eV": 2.57, "percent_on_the_guest": 32}, "lowest_empty_orbital": {"eV": 4.78, "percent_on_the_guest": 61}}}}, "HSE06": {"moments_and_shares": "Hirshfeld's and Voronoi's, in our DFT code", "nearest_atoms_of_the_replaced_atom_Å": {"N": [1.73, 1.74, 1.74, 1.75]}, "by_charge": {"0": {"nearest_atoms_Å": {"N": [1.98, 1.99, 2.0, 2.01]}, "guest_off_its_site_Å": 0.13, "largest_move_of_a_host_atom_Å": 0.35, "the_cell's_moment_μB": 0, "highest_filled_orbital": {"eV": -0.11, "percent_on_the_guest": 0}, "lowest_empty_orbital": {"eV": 5.68, "percent_on_the_guest": 37}}, "-1": {"nearest_atoms_Å": {"N": [1.99, 2.03, 2.04, 2.1]}, "guest_off_its_site_Å": 0.28, "largest_move_of_a_host_atom_Å": 0.42, "the_cell's_moment_μB": 1, "moment_on_the_guest_μB": 0.4, "highest_filled_orbital": {"eV": 4.18, "percent_on_the_guest": 34}, "lowest_empty_orbital": {"eV": 5.99, "percent_on_the_guest": 26}}, "-2": {"nearest_atoms_Å": {"N": [2.02, 2.04, 2.05, 2.08]}, "guest_off_its_site_Å": 0.24, "largest_move_of_a_host_atom_Å": 0.66, "the_cell's_moment_μB": 0, "highest_filled_orbital": {"eV": 3.16, "percent_on_the_guest": 18}, "lowest_empty_orbital": {"eV": 6.01, "percent_on_the_guest": 25}}, "-3": {"nearest_atoms_Å": {"N": [2.05, 2.08, 2.11, 2.22], "Si": [2.54]}, "guest_off_its_site_Å": 0.33, "largest_move_of_a_host_atom_Å": 1.09, "the_cell's_moment_μB": 1, "moment_on_the_guest_μB": 0.41, "highest_filled_orbital": {"eV": 3.76, "percent_on_the_guest": 35}, "lowest_empty_orbital": {"eV": 5.62, "percent_on_the_guest": 29}}, "-4": {"nearest_atoms_Å": {"N": [2.09, 2.13, 2.15, 2.18], "Si": [2.56]}, "guest_off_its_site_Å": 0.55, "largest_move_of_a_host_atom_Å": 1.71, "the_cell's_moment_μB": 0, "highest_filled_orbital": {"eV": 2.73, "percent_on_the_guest": 18}, "lowest_empty_orbital": {"eV": 5.66, "percent_on_the_guest": 31}}}}, "DD-RSH-CAM": {"moments_and_shares": "Hirshfeld's and Voronoi's, in our DFT code", "nearest_atoms_of_the_replaced_atom_Å": {"N": [1.73, 1.74, 1.74, 1.75]}, "by_charge": {"+2": {"is_settled": false, "nearest_atoms_Å": {"N": [1.99, 2.0, 2.23, 2.37, 2.49]}, "guest_off_its_site_Å": 1.65, "largest_move_of_a_host_atom_Å": 0.95, "the_cell's_moment_μB": 0, "highest_filled_orbital": {"eV": -0.13, "percent_on_the_guest": 0}, "lowest_empty_orbital": {"eV": 5.37, "percent_on_the_guest": 53}}, "0": {"is_settled": false, "nearest_atoms_Å": {"N": [1.98, 1.99, 2.01, 2.01]}, "guest_off_its_site_Å": 0.13, "largest_move_of_a_host_atom_Å": 0.35, "the_cell's_moment_μB": 0, "highest_filled_orbital": {"eV": -0.12, "percent_on_the_guest": 0}, "lowest_empty_orbital": {"eV": 6.8, "percent_on_the_guest": 36}}, "-1": {"is_settled": false, "nearest_atoms_Å": {"N": [1.99, 2.03, 2.04, 2.11]}, "guest_off_its_site_Å": 0.28, "largest_move_of_a_host_atom_Å": 0.42, "the_cell's_moment_μB": 1, "moment_on_the_guest_μB": 0.42, "highest_filled_orbital": {"eV": 4.46, "percent_on_the_guest": 35}, "lowest_empty_orbital": {"eV": 7.15, "percent_on_the_guest": 24}}, "-2": {"is_settled": false, "nearest_atoms_Å": {"N": [2.02, 2.05, 2.05, 2.09]}, "guest_off_its_site_Å": 0.25, "largest_move_of_a_host_atom_Å": 0.65, "the_cell's_moment_μB": 0, "highest_filled_orbital": {"eV": 3.39, "percent_on_the_guest": 19}, "lowest_empty_orbital": {"eV": 7.14, "percent_on_the_guest": 24}}, "-3": {"is_settled": false, "nearest_atoms_Å": {"N": [2.05, 2.09, 2.12, 2.23], "Si": [2.55]}, "guest_off_its_site_Å": 0.33, "largest_move_of_a_host_atom_Å": 1.09, "the_cell's_moment_μB": 1, "moment_on_the_guest_μB": 0.42, "highest_filled_orbital": {"eV": 4.03, "percent_on_the_guest": 36}, "lowest_empty_orbital": {"eV": 6.79, "percent_on_the_guest": 28}}, "-4": {"is_settled": false, "nearest_atoms_Å": {"N": [2.09, 2.12, 2.16, 2.19], "Si": [2.57]}, "guest_off_its_site_Å": 0.56, "largest_move_of_a_host_atom_Å": 1.71, "the_cell's_moment_μB": 0, "highest_filled_orbital": {"eV": 2.93, "percent_on_the_guest": 18}, "lowest_empty_orbital": {"eV": 6.72, "percent_on_the_guest": 31}}}}}, "structure": {"host": {"relaxed_in": "r²SCAN", "relaxed_by": "our DFT code", "cell": {"a": 7.753, "c": 5.62}, "sites": [["Si", "6c", 0.082, 0.5124, 0], ["Si", "6c", 0.0863, 0.8328, 0.2922], ["N", "2a", 0, 0, 0.2929], ["N", "2b", "1/3", "2/3", 0.9444], ["N", "6c", 0.0034, 0.6852, 0.0387], ["N", "6c", 0.0456, 0.3902, 0.2727]], "starting_structure": "a calculated one from the Materials Project"}, "defect_in_r²SCAN": {"supercell_vectors_Å": [[3.876, -6.714, 5.62], [-7.753, 0.0, 5.62], [-3.876, -6.714, -5.62]], "the_16_nearest_atoms_from_the_guest_by_charge_Å": {"+1, not settled": [["N", -0.42, -1.26, -1.46], ["N", 1.46, 1.3, -0.36], ["N", 0.12, -0.84, 1.82], ["N", -1.48, 1.33, 0.31], ["N", 2.32, -1.17, 0.28], ["Si", 1.59, -1.65, 1.8], ["Si", 2.9, 0.5, 0.06], ["Si", -2.33, 1.63, -1.12], ["N", -1.37, 1.16, -2.49], ["Si", -1.07, -0.54, -2.85], ["Si", 1.11, 2.9, 0.08], ["Si", -1.31, 2.26, 1.72], ["Si", -0.39, -2.92, -1.16], ["Si", -1.06, -0.46, 2.96], ["N", 0.23, 3.04, 1.58], ["Si", 2.55, -2.23, -1.09]], "0": [["N", -0.42, -1.25, -1.47], ["N", 1.46, 1.31, -0.36], ["N", -1.48, 1.32, 0.31], ["N", 0.13, -0.84, 1.82], ["N", 2.33, -1.17, 0.26], ["Si", 1.6, -1.69, 1.78], ["Si", 2.9, 0.5, 0.05], ["Si", -2.32, 1.68, -1.11], ["Si", -1.07, -0.51, -2.85], ["N", -1.38, 1.18, -2.51], ["Si", 1.1, 2.91, 0.07], ["Si", -1.32, 2.27, 1.72], ["Si", -0.38, -2.92, -1.18], ["Si", -1.05, -0.46, 2.97], ["N", 0.23, 3.05, 1.58], ["Si", 2.55, -2.23, -1.11]], "-1": [["N", -0.51, -1.06, -1.6], ["N", 1.4, 1.44, -0.37], ["N", 0.12, -0.6, 1.95], ["N", -1.53, 1.43, 0.31], ["N", 2.31, -1.0, 0.26], ["Si", 1.49, -1.53, 1.75], ["Si", -0.42, -2.65, -1.1], ["Si", 2.84, 0.67, 0.06], ["Si", -1.17, -0.33, -2.93], ["Si", -2.36, 1.81, -1.11], ["Si", 1.03, 3.02, 0.07], ["Si", -1.11, -0.28, 3.0], ["Si", -1.37, 2.39, 1.7], ["N", -1.49, 1.35, -2.56], ["Si", 2.49, -2.07, -1.1], ["N", -1.27, -3.22, 0.3]], "-2": [["N", 1.49, 1.26, -0.54], ["N", -1.43, 1.45, -0.11], ["N", 0.17, -1.34, 1.54], ["N", -0.39, -1.2, -1.65], ["Si", -0.86, -0.27, 2.48], ["N", 2.48, -1.19, 0.0], ["Si", -1.14, 2.06, 1.45], ["Si", 1.74, -1.81, 1.47], ["Si", 2.95, 0.49, -0.2], ["Si", 1.16, 2.88, -0.19], ["Si", -2.25, 1.75, -1.49], ["Si", -0.29, -2.86, -1.45], ["Si", -0.97, -0.5, -3.07], ["N", -1.29, 1.19, -2.84], ["N", 0.31, 3.08, 1.31], ["N", -2.48, -1.05, 2.26]], "-3": [["N", 1.4, 1.35, -0.68], ["N", -1.47, 1.48, -0.09], ["N", -0.46, -1.16, -1.71], ["N", -0.13, -1.71, 1.4], ["Si", -0.92, -0.31, 2.35], ["N", 2.39, -1.14, -0.1], ["Si", 1.57, -1.66, 1.4], ["Si", 2.82, 0.55, -0.27], ["Si", -1.32, 2.29, 1.39], ["Si", 1.04, 2.94, -0.28], ["Si", -0.4, -2.82, -1.54], ["Si", -2.29, 1.78, -1.49], ["Si", -1.05, -0.45, -3.11], ["N", 0.2, 3.16, 1.24], ["N", -1.35, 1.24, -2.87], ["N", -1.55, 1.38, 2.81]], "-4": [["N", 1.45, 1.49, 0.02], ["N", 1.06, -0.91, -1.59], ["N", 0.22, -0.49, 2.1], ["N", -1.45, 1.5, 0.63], ["Si", -0.35, -2.47, -0.62], ["Si", -1.15, -0.31, -2.32], ["N", 2.47, -0.99, 0.67], ["Si", 2.87, 0.69, 0.43], ["Si", 1.57, -1.46, 2.08], ["N", -1.53, 1.47, -2.2], ["Si", -2.36, 1.86, -0.74], ["Si", 2.39, -1.94, -0.85], ["Si", 1.07, 3.04, 0.47], ["Si", -0.92, -0.22, 3.26], ["Si", -1.3, 2.42, 2.04], ["N", 1.24, -3.25, -0.7]]}}}, "notes": {"on all the methods": ["Charges from +2 to −4 were calculated, in a supercell of 84 atoms whose images lie 9.6 Å apart. There, at one mean-value k-point, away from Γ, VASP relaxed 137 defect structures with PBEsol, and then, with r²SCAN, the best at each charge that the defect held. A relaxation stops, often at its first step in the second functional, once it is predicted to gain under 4 meV more in the first or 8 meV in the second (16 after its first step), and that gain is counted. One that runs out of steps may have up to 50 meV left. The size correction (after Kumagai and Oba) uses a static permittivity of 7.6 to 7.8 by axis. Of the structures in PBEsol, 44 began from random distortions on the reported site, at charges of 0, −1, −2, −3 and −4. Where PBEsol left other forms near the best there, the lowest few were relaxed in r²SCAN too. Last, six in PBEsol began from the best structure of a nearby charge. That stage found no clearly lower state that is counted. Since the first supercell's size can decide between close structures, one more of them, at a charge of −2, was relaxed in r²SCAN in a larger one too. No clearly lower state came of that. Each of two sites of Si had its own search through the charges. The numbers here are for the site Si1, on which the defect costs least in r²SCAN, to within 0.1 eV, in mid-gap.", "The levels on the other site are only for information, and are from r²SCAN's energies in the first supercell, counted from HSE06's valence-band top. On Si2 it costs 0.45 eV more in mid-gap, and has (+1/0) at 0.36 eV; (0/−2) at 5.28 eV; (−2/−3) at 5.77 eV.", "An electron that might trap itself beside it wasn't sought.", "Only the nearest neighbours are listed, so longer bonds may be left out.", "An element's sites are numbered in the order in which the structure lists them.", "Every value leaves out spin–orbit coupling, which in r²SCAN hardly changes the host's gap. It is strong in the 5d shell of Hf, so any level or spin that involves that shell is less sure.", "The host was relaxed with its symmetry kept. On a coarser k-mesh that both codes took, VASP's gap with the supercell's PAW files differs from our DFT code's in HSE06 by +0.006 eV (+0.1%), and in DD-RSH-CAM by +0.043 eV (+0.6%). The conduction-band bottom is set by our DFT code's gap, so depths below it from VASP's cells would change by as much against VASP's own.", "DD-RSH-CAM's share of exact exchange comes from the electronic permittivity in r²SCAN, and wasn't made self-consistent. Fitted to the screening in the random-phase approximation on r²SCAN's bands, its inverse range is 1.46 Å⁻¹.", "The search can still miss a lower structure. In 91 settled defects of a random sample, twelve further random starting structures at each charge that they held lowered the least energy at some Fermi level by over 0.1 eV in 11, in r²SCAN's first supercell. The median of those falls was 0.4 eV (17% of the gap), and the largest 1.9 eV. Counting unstable charges too, 27 of 424 states fell by over 0.1 eV. This record's values include no such further random structures.", "To scale any error here, 0.1 eV is 1.6% of this crystal's gap in HSE06. The tests and other runs of ours that the methods' notes cite mostly used earlier builds of the programs."], "on r²SCAN": ["Aligned by the mean electrostatic potential, HSE06's valence-band top lies 0.71 eV below r²SCAN's, and its conduction-band bottom 0.09 eV above r²SCAN's, whose gap is 5.33 eV with the supercell's settings. Unless it is said below, a deep level stays put while those edges move, so its depth changes by that edge's shift.", "With r²SCAN, VASP also relaxed the states that are stable or nearly so in a larger supercell, of 168 atoms whose images lie 13.4 Å apart, and corrected them likewise. That changed their energies by 0.00 eV at +1 with the hole trapped, −0.03 eV at 0, −0.05 eV at −1, −0.03 eV at −2, +0.04 eV at −3 and +0.06 eV at −4. The results include those changes, while the structures and the relaxation that follows a capture are the first cell's. Any other charge takes the change of the nearest one that was repeated without a trapped carrier. Counting from the valence-band top, the first cell alone gave (+1/0) at 0.32 eV; (0/−1) at 5.32 eV; (−1/−3) at 5.63 eV; (−3/−4) at 5.80 eV. Not all of that is settled.", "At a charge of 0, it has 4 N at 1.98 to 2.01 Å, where Si had 4 N at 1.74 Å. At a charge of −1, with one unpaired electron and 65% of the atoms' spin on one Hf, it has 4 N at 1.98 to 2.11 Å, where Si had 4 N at 1.74 Å, and lies 0.3 Å off the site. At a charge of −2, it has 4 N at 2.03 to 2.08 Å, where Si had 4 N at 1.74 Å, and lies 0.3 Å off the site. At a charge of −3, with one unpaired electron and 64% of the atoms' spin on one Hf, it has 4 N at 2.06 to 2.22 Å, where Si had 4 N at 1.74 Å, and lies 0.3 Å off the site, and one N atom has moved 1.1 Å away from the defect's site. At a charge of −4, it has 4 N at 2.08 to 2.18 Å, where Si had 4 N at 1.74 Å, and lies 0.5 Å off the site, and one N atom has moved 1.7 Å off its site. At a charge of +1 the defect has the localised hole. It is shared by two N, which close from 2.78 to 2.62 Å and hold 37% and 31% of its orbital.", "At a charge of +2 it or the atoms near it can rearrange, but the best such structure that was found misses being stable by 0.51 eV where it comes nearest: it has 4 N at 1.99 to 2.37 Å, where Si had 4 N at 1.74 Å (of which 1 N is now 4.28 Å away), and lies 1.7 Å off the site, and one N atom has moved 0.9 Å away from the defect's site, and two N have formed a bond of 1.51 Å.", "Of that relaxation, 0.23 eV is the correction for the cell's size, mostly for the ions' polarisation beyond it. The motion and its forces are only those within the cell. By the forces that set off that motion, the phonons' mean energy is 80 meV, and so the Huang–Rhys factor is 16. That makes the band 0.75 eV wide at half its height in the cold, and 0.78 eV at 300 K. The two states' parabolas cross 3.3 eV up, which is the classical barrier to capture without light. Any error in HSE06's gap passes into these energies. Stiff modes rule the phonons' mean energy, so the Huang–Rhys factor is a lower bound. This isn't the light of a transition within Hf's own d or f shells, which wasn't calculated. The hole is taken from its band's edge, though by this method it first traps itself in this crystal, by perhaps 0.29 eV, which would lower the zero-phonon line by as much. In our tests of an earlier version of this method in GaN, emission peaks were 0.15 to 0.9 eV too low, or 4 to 26% of its gap.", "Where Hf has a partly filled d or f shell, its levels are less sure, since r²SCAN misplaces such a shell. The search stops at a charge of −4, though the defect may have room for more electrons. So a level may be missing, and the formation energy too high where the Fermi level is high.", "A hole traps itself beside it by 0.29 eV, and in the perfect crystal by perhaps 0.29 eV, so the defect hardly binds it, and the energy and levels at a charge of +1 aren't counted.", "These numbers aren't settled, and are only for information. With the Fermi level at the valence-band top, the formation energy came out at 1.86 eV at a charge of +2 and 1.35 eV at +1. A localised carrier's energy is from an orbital of the distorted cell without it, and moves with its band edge from r²SCAN to HSE06. Counted from the valence-band top, the runs put the level (+1/0) at 0.29 eV.", "N₂ is taken as no richer than at 1000 K and 1 bar, and all else is at 0 K. With the Fermi level less than 0.10 eV below the conduction-band bottom its energy is below zero, so it would form until it had pushed the Fermi level back.", "The supercell's shape and volume were held, and the strain around this Hf reaches its images, so the formation energies may be too high or too low.", "The size correction reaches 3.3 eV in the first supercell, so the energy at a charge of −3 and −4 is less sure. By this method, the last electron at a charge of −2, −3 and −4 is bound hardly more deeply, if at all, than one that traps itself in the perfect crystal, which gains 0.35 eV with its self-interaction avoided. So it may belong or pass to the host, and those charges may not be stable. The charges −2 and −3 are stable by 0.07 eV at most, which is within this method's error, so they may not all be stable. HSE06 often makes so wide a gap too narrow, by a few tenths of an eV or, in the widest, by over 2 eV, so levels may lie further from one edge or both than is given, and one just inside the true gap may be missed. The edges' error also passes into the formation energies of charged states, and of those with a shallow or localised carrier.", "The chemical potentials rest on energies at 0 K in r²SCAN, by our DFT code, of the elements, the host and any competing phases, each relaxed within its symmetry and searched for lower magnetic states in small cells. Those phases were picked from lists of known and predicted crystals by earlier calculations and learned potentials' estimates, so one may have been missed. Unmeasured cells that seem to be only the host with a little of the guest weren't counted.", "The formation energy depends only on the difference between the two chemical potentials, and other pairs may give the same."], "on HSE06": ["Our DFT code then relaxed the perfect cell and eight of the defect's structures in HSE06, on the same lattice. The perfect cell's atoms moved by up to 0.01 Å, which gained 0.01 eV, and the defect's structures were given the same moves beforehand. The valence-band top and the gap of 6.13 eV are HSE06's by our DFT code for the crystal's own cell, whose atoms were relaxed likewise, but on a k-mesh and with its symmetry kept. That hardly changed the gap.", "The study in r²SCAN has these doubts. A hole traps itself beside it by 0.29 eV, and in the perfect crystal by perhaps 0.29 eV, so the defect hardly binds it, and the energy and levels at a charge of +1 aren't counted. The hybrid started only from its structures, so a level beside a charge of +1 isn't settled here either.", "At each structure's end our DFT code searched for a lower electronic state, with the net spin free. The atoms were held in that search, so it can miss a state that is lower only once they have moved. For the states that count it found none more than 0.03 eV lower.", "With r²SCAN, VASP also relaxed the states that are stable or nearly so in a larger supercell, of 168 atoms whose images lie 13.4 Å apart, and corrected them likewise. That changed their energies by 0.00 eV at +1, −0.03 eV at 0, −0.05 eV at −1, −0.03 eV at −2, +0.04 eV at −3 and +0.06 eV at −4. HSE06 wasn't run in that cell, and its energies at those charges are given the same changes. Any other charge takes the change of the nearest one that was repeated without a trapped carrier. Where its own hole is spread and not trapped, that state takes the change of the one without it.", "As the Fermi level rises through the gap, the defect's charge goes from 0 to −1, then −2, then −3, then −4. (0/−1) lies 5.23 eV above the valence-band top and 0.90 eV below the conduction-band bottom. (−1/−2) lies 5.49 eV above the valence-band top and 0.64 eV below the conduction-band bottom. (−2/−3) lies 5.56 eV above the valence-band top and 0.57 eV below the conduction-band bottom. (−3/−4) lies 5.64 eV above the valence-band top and 0.49 eV below the conduction-band bottom. No positive state was found to be stable in the gap (though the crossing (+1/0) lies only 0.03 eV inside the valence band).", "That study's energy at a charge of +1 isn't plain r²SCAN's, whose self-interaction tends to spread a carrier. The trapped hole's energy is taken from its orbital, as calculated in the same structure without that carrier. Not all of that study's levels are settled.", "At a charge of 0, it has 4 N at 1.98 to 2.01 Å, where Si had 4 N at 1.74 Å. At a charge of −1, with one unpaired electron and 40% of the atoms' spin on one Hf, it has 4 N at 1.99 to 2.10 Å, where Si had 4 N at 1.74 Å, and lies 0.3 Å off the site. At a charge of −2, it has 4 N at 2.02 to 2.08 Å, where Si had 4 N at 1.74 Å. At a charge of −3, with one unpaired electron and 41% of the atoms' spin on one Hf, it has 4 N at 2.05 to 2.22 Å, where Si had 4 N at 1.74 Å, and lies 0.3 Å off the site, and one N atom has moved 1.1 Å away from the defect's site. At a charge of −4, it has 4 N at 2.09 to 2.18 Å, where Si had 4 N at 1.74 Å, and lies 0.5 Å off the site, and one N atom has moved 1.7 Å off its site.", "At a charge of +2 it can rearrange, but the best such structure that was found misses being stable by 0.10 eV where it comes nearest: it has 4 N at 1.99 to 2.36 Å, where Si had 4 N at 1.74 Å (of which 1 N is now 4.29 Å away), and lies 1.7 Å off the site, and one N atom has moved 0.9 Å away from the defect's site, and two N have formed a bond of 1.50 Å.", "The defect's own relaxation in HSE06 gained 0.01 eV at +2, 0.00 eV at +1, 0.00 eV at 0, 0.02 eV at −1, 0.01 eV at −2, 0.02 eV at −3 and 0.01 eV at −4.", "At a charge of −1 the defect can capture a hole from the valence-band top, which frees 5.23 eV. The atoms then move, by 2.6 amu^½ Å in mass-weighted distance, and give 1.04 eV to phonons, so the emission peaks at 4.19 eV. Of that relaxation, 0.23 eV is the correction for the cell's size, mostly for the ions' polarisation beyond it. The motion and its forces are only those within the cell. By the forces that set off that motion, the phonons' mean energy is 83 meV, and so the Huang–Rhys factor is 13. That makes the band 0.69 eV wide at half its height in the cold, and 0.72 eV at 300 K. The two states' parabolas cross 4.2 eV up, which is the classical barrier to capture without light. Any error in HSE06's gap passes into these energies. Stiff modes rule the phonons' mean energy, so the Huang–Rhys factor is a lower bound. This isn't the light of a transition within Hf's own d or f shells, which wasn't calculated. This hybrid's light, as it's calculated here, wasn't checked against measurement.", "Where Hf has a partly filled d or f shell, its levels are less sure, since its starting structures and spins come from semilocal functionals, and a hybrid too can misplace such a shell. The search stops at a charge of −4, though the defect may have room for more electrons. So a level may be missing where the Fermi level is high.", "The charges −2 and −3 are stable by 0.04 eV at most, which is within this method's error, so they may not all be stable. In the study in r²SCAN, the last electron at a charge of −2, −3 and −4 is bound hardly more deeply, if at all, than one that traps itself in the perfect crystal, which gains 0.35 eV with its self-interaction avoided. So it may belong or pass to the host, and those charges may not be stable. HSE06 often makes so wide a gap too narrow, by a few tenths of an eV or, in the widest, by over 2 eV, so levels may lie further from one edge or both than is given, and one just inside the true gap may be missed."], "on DD-RSH-CAM": ["Our DFT code then relaxed the perfect cell and eight of the defect's structures in DD-RSH-CAM, on the same lattice. The perfect cell's atoms moved by up to 0.02 Å, which gained 0.04 eV, and the defect's structures were given the same moves beforehand. The valence-band top and the gap of 7.26 eV are DD-RSH-CAM's by our DFT code for the crystal's own cell, whose atoms were relaxed likewise, but on a k-mesh and with its symmetry kept. That widened the gap by 0.02 eV. DD-RSH-CAM's share of exact exchange falls from 100% at short range to 25% at long range, which is the inverse of the crystal's electronic permittivity, and is half way between at 0.3 Å.", "The study in r²SCAN has these doubts. A hole traps itself beside it by 0.29 eV, and in the perfect crystal by perhaps 0.29 eV, so the defect hardly binds it, and the energy and levels at a charge of +1 aren't counted. The hybrid started only from its structures, so a level beside a charge of +1 isn't settled here either.", "At each structure's end our DFT code searched for a lower electronic state, with the net spin free. The atoms were held in that search, so it can miss a state that is lower only once they have moved. For the states that count it found none more than 0.03 eV lower.", "With r²SCAN, VASP also relaxed the states that are stable or nearly so in a larger supercell, of 168 atoms whose images lie 13.4 Å apart, and corrected them likewise. That changed their energies by 0.00 eV at +1, −0.03 eV at 0, −0.05 eV at −1, −0.03 eV at −2, +0.04 eV at −3 and +0.06 eV at −4. DD-RSH-CAM wasn't run in that cell, and its energies at those charges are given the same changes. Any other charge takes the change of the nearest one that was repeated without a trapped carrier. Where its own hole is spread and not trapped, that state takes the change of the one without it.", "As the Fermi level rises through the gap, the defect's charge seems to go from +2 to 0, then −1, then −2, then −3, then −4. (+2/0) isn't settled, and came out 0.55 eV above the valence-band top and 6.71 eV below the conduction-band bottom. It takes more than one electron at once, but there the charge +1 lies 0.01 eV higher, so near that a negative U isn't shown. (0/−1) lies 5.94 eV above the valence-band top and 1.32 eV below the conduction-band bottom. (−1/−2) lies 6.23 eV above the valence-band top and 1.03 eV below the conduction-band bottom. (−2/−3) lies 6.33 eV above the valence-band top and 0.94 eV below the conduction-band bottom. (−3/−4) lies 6.46 eV above the valence-band top and 0.80 eV below the conduction-band bottom.", "That puts (+1/0) 5.85 eV, (0/−1) 0.83 eV, (−1/−2) 0.48 eV, (−2/−3) 0.45 eV and (−3/−4) 0.30 eV below HSE06's conduction-band bottom. That study's energy at a charge of +1 isn't plain r²SCAN's, whose self-interaction tends to spread a carrier. The trapped hole's energy is taken from its orbital, as calculated in the same structure without that carrier. Not all of that study's levels are settled.", "At a charge of 0, it has 4 N at 1.98 to 2.01 Å, where Si had 4 N at 1.74 Å. At a charge of −1, with one unpaired electron and 42% of the atoms' spin on one Hf, it has 4 N at 1.99 to 2.11 Å, where Si had 4 N at 1.74 Å, and lies 0.3 Å off the site. At a charge of +2, it has 4 N at 1.99 to 2.37 Å, where Si had 4 N at 1.74 Å (of which 1 N is now 4.28 Å away), and lies 1.7 Å off the site, and one N atom has moved 0.9 Å away from the defect's site, and two N have formed a bond of 1.49 Å. At a charge of −2, it has 4 N at 2.02 to 2.09 Å, where Si had 4 N at 1.74 Å. At a charge of −3, with one unpaired electron and 42% of the atoms' spin on one Hf, it has 4 N at 2.05 to 2.23 Å, where Si had 4 N at 1.74 Å, and lies 0.3 Å off the site, and one N atom has moved 1.1 Å away from the defect's site.", "The defect's own relaxation in DD-RSH-CAM gained 0.02 eV at +2, 0.04 eV at +1, 0.01 eV at 0, 0.02 eV at −1, 0.03 eV at −2, 0.04 eV at −3 and 0.04 eV at −4.", "At a charge of −1 the defect can capture a hole from the valence-band top, which frees 5.94 eV. The atoms then move, by 2.5 amu^½ Å in mass-weighted distance, and give 1.05 eV to phonons, so the emission peaks at 4.89 eV. Of that relaxation, 0.24 eV is the correction for the cell's size, mostly for the ions' polarisation beyond it. The motion and its forces are only those within the cell. By the forces that set off that motion, the phonons' mean energy is 85 meV, and so the Huang–Rhys factor is 12. That makes the band 0.71 eV wide at half its height in the cold, and 0.73 eV at 300 K. The two states' parabolas cross 5.7 eV up, which is the classical barrier to capture without light. Any error in DD-RSH-CAM's gap passes into these energies. Stiff modes rule the phonons' mean energy, so the Huang–Rhys factor is a lower bound. This isn't the light of a transition within Hf's own d or f shells, which wasn't calculated. This hybrid's light, as it's calculated here, wasn't checked against measurement.", "Where Hf has a partly filled d or f shell, its levels are less sure, since its starting structures and spins come from semilocal functionals, and a hybrid too can misplace such a shell. The search stops at a charge of −4, though the defect may have room for more electrons. So a level may be missing where the Fermi level is high.", "The charges −2 and −3 are stable by 0.06 eV at most, which is within this method's error, so they may not all be stable. In the study in r²SCAN, the last electron at a charge of −2, −3 and −4 is bound hardly more deeply, if at all, than one that traps itself in the perfect crystal, which gains 0.35 eV with its self-interaction avoided. So it may belong or pass to the host, and those charges may not be stable.", "This Hf has no valence electron left to give once the defect's charge is 0, so at +2 the further holes are on the host's atoms."]}, "run_times": ["HSE06 single point, with a search for lower states, in our DFT code, 2 runs (84 atoms): 182 to 209 s each on 8 vCPUs (AMD EPYC, Intel Xeon).", "HSE06 relaxation, with a search for lower states, in our DFT code, 9 runs (84 atoms): 106 to 1,470 s each on 8 vCPUs (AMD EPYC, Intel Xeon).", "HSE06 band edges of the host in our DFT code (28 atoms): 16 s on 16 vCPUs (AMD EPYC).", "HSE06 relaxation of the host's own cell in our DFT code (28 atoms): 45 s on 8 vCPUs (AMD EPYC).", "HSE06 band edges of the host in our DFT code (28 atoms): 135 s on 8 vCPUs (Intel Xeon).", "DD-RSH-CAM single point, with a search for lower states, in our DFT code, 2 runs (84 atoms): 196 to 237 s each on 8 vCPUs (AMD EPYC, Intel Xeon).", "DD-RSH-CAM relaxation, with a search for lower states, in our DFT code, 9 runs (84 atoms): 117 to 1,536 s each on 8 vCPUs (AMD EPYC, Intel Xeon).", "DD-RSH-CAM band edges of the host in our DFT code (28 atoms): 34 s on 16 vCPUs (AMD EPYC).", "DD-RSH-CAM relaxation of the host's own cell in our DFT code (28 atoms): 90 s on 8 vCPUs (AMD EPYC).", "DD-RSH-CAM band edges of the host in our DFT code (28 atoms): 92 s on 8 vCPUs (AMD EPYC).", "HSE06 single point of a reference in our DFT code, 2 runs (2 atoms): 13 to 78 s each on 8 vCPUs (AMD EPYC).", "r²SCAN single point, with a search for lower states, in our DFT code, 7 runs (84 atoms): 33 to 142 s each on 8 vCPUs (AMD EPYC, Intel Xeon).", "r²SCAN single point of a reference in our DFT code, 2 runs (2 atoms): 3 to 11 s each on 8 vCPUs (AMD EPYC).", "G₀W₀ of the host in our DFT code (28 atoms): 11 s on 16 vCPUs (AMD EPYC).", "G₀W₀ of a doped supercell in our DFT code, 3 runs (84 atoms): 38 to 55 s each on 16 vCPUs (AMD EPYC)."]}